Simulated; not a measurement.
{"formula": "YSc3As4", "space_group": "Cmmm", "property": "band gap", "method": {"name": "HSE06, without phonons or spin–orbit coupling", "program": "dft", "known_error": "In our tests HSE06 closed several narrow gaps, of up to 0.3 eV, and an optical one of 0.75 eV. A zero can also be false where the real crystal has a lower symmetry."}, "values": {"band_gap_eV": 0.0}, "structure": {"cell": {"a": 7.869, "b": 11.137, "c": 3.94}, "sites": [["Y", "2a", 0, 0, 0], ["Sc", "2b", 0.5, 0, 0], ["Sc", "4f", 0.25, 0.25, 0.5], ["As", "4h", 0.2604, 0, 0.5], ["As", "4i", 0, 0.2552, 0]], "relaxed_in": "r²SCAN", "starting_structure": "a calculated one from the Alexandria database"}, "ground_state": {"method": "r²SCAN", "program": "dft", "energy_above_hull_meV_per_atom": 21, "band_gap_eV": 0.0, "magnetic_order": "none"}, "run_times": {"this_property": ["HSE06 single point with band energies (8 atoms, 96 k-points, bands at 4 k-points): 22 s on 16 vCPUs (AMD EPYC)."]}}